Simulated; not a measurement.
{"formula": "PdAg2Zn9", "space_group": "P-1", "property": "orbital make-up of the electronic states", "method": {"name": "r²SCAN, with Löwdin's projections of the states", "program": "our DFT code", "known_error": "In our tests on 61 crystals, our DFT code and VASP agreed within 0.05 eV on a centre and 1 point on a share nine times in ten, but another choice of orbitals often changes a share by 10 to 60% of itself, and typically moves a centre by 0.1 eV, or by 0.3 for an early metal's d and 0.7 for a metal's p."}, "notes": ["Our DFT code projects the states on free atoms' orbitals, made orthogonal by Löwdin's method, and our own script averages over energy, so counts and shares are approximate.", "A shell's centre is the mean energy of the middle 80% of its filled states, over all its element's atoms, and its marks are the means around their 10% and 90% points. Its count includes its share of the bonds, so a formally empty shell has one too.", "In our tests against measurement (in arXiv:1505.05245 and arXiv:2007.11150), r²SCAN put the d states of Zn and Cd 1.6 to 3.2 eV too high.", "Energies are from the Fermi level, and states are counted down to −12 eV, or −17 for Zn 3d. A shell may have gaps between its marks, so its centre is a mean and needn't be a level. Weight in a distant band can pull a mark far out, and the centre too.", "Densities of states are of both spins, and are converged to about 5%, except beside narrow peaks and in dips. Those at the Fermi level are averaged over about 0.1 eV, so beside a steep edge they take in its tail."], "caution": "Some of these results are doubtful; see the notes after them.", "values": {"filled_shells": {"Pd 4d": {"electrons_per_atom": 9.6, "centre_eV": -3.34, "lower_mark_eV": -5.5, "upper_mark_eV": -2.0}, "Ag 4d": {"electrons_per_atom": 9.8, "centre_eV": -5.6, "lower_mark_eV": -7.2, "upper_mark_eV": -4.4}, "Zn 3d": {"electrons_per_atom": 10.0, "centre_eV": -7.83, "lower_mark_eV": -8.4, "upper_mark_eV": -7.2}}, "states_at_the_fermi_level_per_eV_per_atom": 0.22, "mean_states_per_eV_per_atom_in_ranges_from_the_fermi_level": {"−1.5 to 0 eV": 0.29, "−0.3 to 0 eV": 0.24, "0 to 0.3 eV": 0.21, "0 to 1.5 eV": 0.21}, "shares_at_the_fermi_level_percent": {"Pd 4d": 5, "Ag 4d": 3, "Zn 3d": 2, "the rest": 91}, "states_at_the_fermi_level_per_eV_per_atom_of_its_element": {"Pd 4d": 0.12, "Ag 4d": 0.034, "Zn 3d": 0.005}}, "structure": {"cell": {"a": 4.775, "b": 5.496, "c": 6.822, "alpha": 91.34, "beta": 103.09, "gamma": 90.02}, "sites": [["Pd", "1a", 0, 0, 0], ["Ag", "2i", 0.2932, 0.7442, 0.3443], ["Zn", "1c", 0, 0.5, 0], ["Zn", "2i", 0.2165, 0.004, 0.6734], ["Zn", "2i", 0.2155, 0.5012, 0.6698], ["Zn", "2i", 0.2692, 0.2441, 0.3263], ["Zn", "2i", 0.5009, 0.7535, -0.001]], "relaxed_in": "r²SCAN", "starting_structure": "a calculated one from the Alexandria database"}, "ground_state": {"method": "r²SCAN", "program": "our DFT code", "energy_above_hull_meV_per_atom": 35, "magnetic_order": "none"}, "notes_on_the_results": {"notes": ["Within 1.5 eV of the Fermi level the density of states, per eV and atom and averaged over about 0.1 eV, is highest (0.34) at −1.25 eV. Within 1.5 eV of the Fermi level it is lowest (0.19) at +1.35 eV.", "The rest of the states lies in shells that aren't named, such as most elements' outer s, or in no orbital, as between the atoms. At the Fermi level it is so large that the named shells are a poor description. Most metals' empty p shells aren't projected on, so their neighbours' counts and shares take in part of that weight."]}, "run_times": {"this_property": ["Our DFT code, r²SCAN single point with density of states (12 atoms, 336 k-points, 1,680-point k-mesh for the density of states): 55 s on 16 vCPUs (AMD EPYC)."]}}